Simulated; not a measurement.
{"formula": "Ba2IrPtAl4", "space_group": "Amm2", "property": "relaxed structure and formation energy", "method": {"name": "r²SCAN", "program": "dft", "known_error": "On alloys and other crystals with few anions or none in our tests, it missed measured formation enthalpies by 0.05 eV per atom and volumes by 1.5% on average. Its competing phases and elements may have used one too. Put on one zero, their energies agreed within 0.13 meV per atom in nine of ten, but about one magnetic run in fifty ended in another state."}, "notes": ["A learned potential took the relaxation's first steps, and DFT finished it. No distortion of lower symmetry was looked for, except any that an order of spins or orbitals brings, so the crystal may be unstable against one.", "The values with spin–orbit coupling rest on a further run, with no atom moved. All the others leave it out.", "The hull is built from a list of measured and predicted phases of these elements, in the same method. Most of those were relaxed by a learned potential and then loosely by DFT, which in a few left the potential's cell as it was.", "In our tests the cohesive energies of 22 transition metals missed by 0.4 eV per atom on average, and a compound carries its elements' errors in proportion.", "The states at the Fermi level are averaged over about 0.1 eV.", "A label such as Ba1 counts that element's sites, in the structure's order.", "The formation energy is relative to bcc Ba, fcc Ir, fcc Pt and fcc Al.", "Our list of phases has no other structure of this formula, so none was compared."], "structure": {"cell": {"a": 7.35, "b": 4.277, "c": 12.36}, "sites": [["Ba", "2a", 0, 0, 0], ["Ba", "2b", 0.5, 0, 0.0841], ["Ir", "2a", 0, 0, 0.2597], ["Pt", "2b", 0.5, 0, 0.8204], ["Al", "4c", 0.1831, 0, 0.7352], ["Al", "4c", 0.3109, 0, 0.3484]], "relaxed_in": "r²SCAN", "before_relaxation": {"source": "a calculated one from the Open Quantum Materials Database", "space_group": "Amm2", "cell": {"a": 7.39, "b": 4.285, "c": 12.384}, "sites": [["Ba", "2a", 0, 0, 0], ["Ba", "2b", 0.5, 0, 0.0884], ["Ir", "2a", 0, 0, 0.2622], ["Pt", "2b", 0.5, 0, 0.8231], ["Al", "4c", 0.1845, 0, 0.7343], ["Al", "4c", 0.3094, 0, 0.3538]]}}, "values": {"formation_energy_eV_per_atom": -0.774, "energy_above_hull_meV_per_atom": 0, "cohesive_energy_eV_per_atom": 4.68, "band_gap_eV": 0.0, "states_at_fermi_level_per_eV_per_atom": 0.57, "unenhanced_sommerfeld_coefficient_mJ_per_K2_per_mol_of_atoms": 1.35, "density_g_per_cm3": 6.58, "volume_Å3_per_atom": 24.28, "magnetic_order": "none", "formation_energy_with_spin_orbit_eV_per_atom": -0.766, "band_gap_with_spin_orbit_eV": 0.0, "states_at_fermi_level_with_spin_orbit_per_eV_per_atom": 0.54, "dimensions_of_bonding": 3, "is_polar": true, "nearest_neighbours_Å": {"Ir–Al": 2.53, "Pt–Al": 2.56, "Ba–Ir": 3.21, "Ba–Pt": 3.26}, "neighbours": {"Ba1": "3 Ir (1 at 3.21 and 2 at 3.66 Å), 10 Al (2 at 3.54, 4 at 3.65 and 4 at 3.85 Å) and 2 Ba at 3.82 Å", "Ba2": "3 Pt (1 at 3.26 and 2 at 3.62 Å), 10 Al (2 at 3.55, 4 at 3.67 and 4 at 3.87 Å) and 2 Ba at 3.82 Å", "Ir": "6 Al (2 at 2.53 and 4 at 2.54 Å) and 3 Ba (1 at 3.21 and 2 at 3.66 Å)", "Pt": "6 Al (2 at 2.56 and 4 at 2.57 Å) and 3 Ba (1 at 3.26 and 2 at 3.62 Å)", "Al1": "2 Ir at 2.54 Å, 1 Pt at 2.56 Å, 3 Al (1 at 2.69 and 2 at 2.72 Å) and 5 Ba (1 at 3.54, 2 at 3.67 and 2 at 3.85 Å)", "Al2": "1 Ir at 2.53 Å, 2 Pt at 2.57 Å, 3 Al (2 at 2.72 and 1 at 2.78 Å) and 5 Ba (1 at 3.55, 2 at 3.65 and 2 at 3.87 Å)"}, "lowest_mixture_of_other_formulas": [{"formula": "BaIrAl2", "space_group": "Cmcm", "share_of_atoms": 0.5, "formation_energy_eV_per_atom": -0.686, "structure_is_by_analogy": true}, {"formula": "BaPtAl2", "space_group": "Cmcm", "share_of_atoms": 0.5, "formation_energy_eV_per_atom": -0.858, "structure_is_by_analogy": true}], "energy_above_that_mixture_meV_per_atom": -2}, "notes_on_the_results": {"notes": ["The relaxed crystal is itself among the listed phases, one from OQMD.", "No moments survive from a start with parallel spins."]}, "run_times": {"relaxation_and_ground_state": ["The learned potential PET-MAD, first guess at the structure, which DFT may not use (8 atoms): 16 s on 4 vCPUs (AMD EPYC).", "r²SCAN single point, 4 runs (8 atoms): from 15 s (162 k-points, light settings) to 35 s (480 k-points) on 4 vCPUs (AMD EPYC), summing to 1.8 min.", "r²SCAN relaxation, 2 runs (8 atoms): 14 s (225 k-points, 5 steps) and 19 s (480 k-points, 4 steps) on 16 vCPUs (AMD EPYC).", "r²SCAN single point with band energies (8 atoms, 240 k-points, bands at 208 k-points): 19 s on 16 vCPUs (AMD EPYC).", "r²SCAN single point with density of states (8 atoms, 96 k-points, 768-point k-mesh for the density of states): 34 s on 4 vCPUs (AMD EPYC).", "r²SCAN+SOC single point with density of states (8 atoms, 96 k-points, 768-point k-mesh for the density of states): 28 s on 16 vCPUs (AMD EPYC).", "Together these used 32 vCPU-minutes."]}}